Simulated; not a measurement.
{"formula": "CsAu", "space_group": "Pm-3m", "property": "infrared spectrum", "method": {"name": "r²SCAN, from the harmonic vibrations at Γ and the Born charges", "program": "dft", "known_error": "In our tests of r²SCAN on 200 measured infrared and Raman lines of 41 crystals, half of the frequencies were within 1.6% and nine in ten within 7%, soft ones worst, but no intensity was compared with a measurement."}, "notes": ["By symmetry, the optical modes are T1u, seen in infrared spectra alone.", "The lines are at their harmonic, transverse frequencies. Stability away from Γ wasn't calculated. Intensities are areas, averaged over directions and for a mole of the formula as it's written. A relative one has the largest as 100. Only the main shares of the kinetic energy are given.", "The values leave out spin–orbit coupling.", "The remaining notes are on the crystal's structure and ground state.", "A real form can lie above another if it is made at high pressure or temperature. DFT can also misrank two forms, as r²SCAN puts rutile above anatase, and hcp Co above bcc.", "In an intermetallic compound, boride, carbide or silicide of a transition metal, the gap in r²SCAN can be too wide as well as too narrow."], "caution": "The crystal's structure or ground state is in some doubt; see the notes after the results.", "structure": {"cell": {"a": 4.274}, "sites": [["Cs", "1a", 0, 0, 0], ["Au", "1b", 0.5, 0.5, 0.5]], "relaxed_in": "r²SCAN", "starting_structure": "a measured one from the Crystallography Open Database"}, "values": {"infrared_active_lines": 1, "strongest_line_cm-1": 57, "its_intensity_km_per_mol": 52.0, "total_intensity_km_per_mol": 52.0, "highest_polar_longitudinal_frequency_cm-1": 74, "lines": [{"frequency_cm-1": 57, "symmetry": "T1u", "relative_intensity": 100, "raman_active": false, "kinetic_energy": "Cs 60%, Au 40%"}]}, "ground_state": {"method": "r²SCAN", "program": "dft", "energy_above_hull_meV_per_atom": 6, "magnetic_order": "none"}, "notes_on_the_results": {"notes": ["The Born charges, as means over directions and each element's atoms, are 1.19 for Cs and −1.19 for Au. A flat surface's strongest phonon polariton, at which the permittivity is −1, lies at 71 cm⁻¹.", "The remaining notes are on the crystal's structure and ground state.", "The crystal lies 6 meV per atom above another structure of this formula, one from Alexandria in space group Cmcm."]}, "run_times": {"this_property": ["r²SCAN DFPT Γ-point phonons, permittivity and Born charges with their ground state (2 atoms, 256 k-points, further k-points of its own for the field's response): 20 s on 4 vCPUs (Intel Xeon)."]}}